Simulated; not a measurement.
{"formula": "Li2SrGeS4", "space_group": "I-42m", "property": "point defect", "of": {"defect": "Eu on Sr's site"}, "method": {"name": "r²SCAN supercell at one k-point, searched from several starting structures in PBEsol, corrected for its size, and set against HSE06's band edges", "program": "VASP 6.6.1, with our DFT code for the band edges and the permittivity, and pydefect 0.10.1 for the correction", "known_error": "Levels of a 4f shell weren't checked against measurement, but in r²SCAN Eu's lay 1.1 and 2.9 eV nearer the valence band, in two crystals, than an empirical model of spectra puts them; formation energies were 0.5 eV off for Schottky and Frenkel pairs, nearly all in halides, and a like calculation of neutral oxygen vacancies was 0.8 eV off."}, "notes": ["Charges from +3 to −1 were calculated, in a supercell of 48 atoms whose images lie 10.2 Å apart. There, at one mean-value k-point, away from Γ, VASP relaxed 17 defect structures with PBEsol, and then, with r²SCAN, the best at each charge that the defect held. A relaxation stops, often at its first step in the second functional, once it is predicted to gain under 4 meV more in the first or 8 meV in the second, and that gain is counted. One that runs out of steps may have up to 50 meV left. The size correction (after Kumagai and Oba) uses a static permittivity of 8.7 to 9.9 by axis.", "Where Eu has a partly filled d or f shell, its levels are less sure, since r²SCAN misplaces such a shell. Spin–orbit coupling is left out, though it is strong in the f shell of Eu.", "The remaining notes are on the crystal's structure and ground state.", "The gap in r²SCAN is typically 20 to 30% too narrow, by our tests."], "caution": "Some of these results are doubtful; see the notes after them.", "structure": {"cell": {"a": 6.56, "c": 7.822}, "sites": [["Li", "4d", 0, 0.5, 0.25], ["Sr", "2a", 0, 0, 0], ["Ge", "2b", 0, 0, 0.5], ["S", "8i", 0.1959, 0.1959, 0.3379]], "relaxed_in": "r²SCAN", "starting_structure": "a measured one from the Crystallography Open Database"}, "values": {"host_band_gap_eV": 3.25, "stable_charges": [1, 0], "transition_levels": [{"charges": "+1/0", "above_valence_band_eV": 0.76, "below_conduction_band_eV": 2.48}], "formation_energy_with_fermi_level_at_valence_band_top_eV": {"+2": -0.01, "+1": -0.79, "0": -0.03}, "formation_energy_with_fermi_level_in_mid_gap_eV": -0.03, "growth_for_these_energies": {"favours_the_defect": "most", "chemical_potentials_from_elements_at_0_K_eV": {"Eu": -4.09, "Sr": -4.26}, "in_equilibrium_with": ["solid Li₂EuGeS₄ from the Materials Project"]}, "unpaired_electrons": {"+1": 6, "0": 7}, "capture_of_a_carrier": {"charge_before": 1, "captures": "electron", "zero_phonon_line_eV": 2.48, "relaxation_energy_eV": 0.26, "mean_phonon_energy_meV": null, "huang_rhys_factor": null, "classical_barrier_to_nonradiative_capture_eV": null, "emission_peak_if_radiative_eV": 2.22, "emission_width_at_300_K_eV": 0.27}}, "ground_state": {"method": "r²SCAN", "program": "our DFT code", "energy_above_hull_meV_per_atom": 0, "magnetic_order": "none"}, "notes_on_the_results": {"notes": ["Aligned by the mean electrostatic potential, HSE06's valence-band top lies 0.44 eV below r²SCAN's, and its conduction-band bottom 0.23 eV above r²SCAN's, whose gap is 2.58 eV with the supercell's settings. Unless it is said below, a deep level stays put while those edges move, so its depth changes by that edge's shift.", "At a charge of +1, with six unpaired electrons and 94% of the atoms' spin on one Eu, it has 8 S at 3.01 to 3.12 Å, where Sr had 8 S at 3.09 to 3.21 Å. At a charge of 0, with seven unpaired electrons and 99% of the atoms' spin on one Eu, it has 8 S at 3.06 to 3.19 Å, where Sr had 8 S at 3.09 to 3.21 Å.", "At a charge of +1 the defect can capture an electron from the conduction-band bottom, which frees 2.48 eV. The atoms then move, by 1.3 amu^½ Å in mass-weighted distance, and give 0.26 eV to phonons, so the emission peaks at 2.22 eV. Of that relaxation, 0.18 eV is the correction for the cell's size, mostly for the ions' polarisation beyond it. The motion and its forces are only those within the cell. They relax too little within the cell for the phonons' energy to be told from noise, but by a classical estimate the band is 0.27 eV wide at half its height at 300 K. As it came, that energy is 32 meV, for a Huang–Rhys factor of 8.2, which is only for information. The two states' parabolas cross 4.7 eV up, which is the classical barrier to capture without light. Any error in HSE06's gap passes into these energies. This isn't the light of a transition within Eu's own d or f shells, which wasn't calculated. With so little relaxation the barrier can't be told from noise either. In our tests in GaN, this method's emission peaks were 0.15 to 0.9 eV too low.", "With the Fermi level less than 0.79 eV above the valence-band top its energy is below zero, so it would form until it had pushed the Fermi level back. When neutral it costs about nothing, so it mixes freely with the host.", "At a charge of +2, where it isn't stable, the last carriers may be the band's own, which only so small a cell holds near the defect. Each charge's spin was set by Hund's rule. Only the nearest neighbours are listed, so longer bonds may be left out. HSE06 often makes so wide a gap too narrow, by a few tenths of an eV or, in the widest, by over 2 eV, so levels may lie further from one edge or both than is given, and one just inside the true gap may be missed. The edges' error also passes into the formation energies of charged states, and of those with a shallow or localised carrier."]}, "run_times": {"this_property": ["Our DFT code, r²SCAN single point (8 atoms, 75 k-points): 6 s on 4 vCPUs (Intel Xeon).", "Our DFT code, HSE06 single point with band energies (8 atoms, 75 k-points, bands at 3 k-points): 24 s on 16 vCPUs (AMD EPYC).", "Our DFT code, r²SCAN single point with band energies (8 atoms, 5×5×5 k-mesh, bands at 4 k-points): 5 s on 4 vCPUs (Intel Xeon).", "Our DFT code, r²SCAN DFPT Γ-point phonons, permittivity and Born charges with their ground state (8 atoms, 5×5×5 k-mesh, further k-points of its own for the field's response): 18 s on 16 vCPUs (AMD EPYC).", "pydefect, finite-size charge corrections, 19 runs: 2 to 3 s each on 4 vCPUs, summing to 41 s.", "Its runs, timed or not, include those on the perfect crystal, and any on an element, but not those behind its hull of competing phases."]}}